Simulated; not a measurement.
{"formula": "CaZr(AsO4)2", "space_group": "C2/m", "property": "Bader charges", "method": {"name": "r²SCAN, with Bader's analysis of the density", "program": "our DFT code", "known_error": "In our tests on over 100 crystals, our DFT code's and VASP's mean charges of an element differed by 0.01 e in the median, and by about 0.3 e at most, in perchlorates, where our DFT code's match a calculation with all the electrons."}, "notes": ["Sites are numbered by element in the order of the structure's list, and are given only where an element's atoms differ by 0.05 e or more.", "A Bader charge is not an oxidation state: in a salt it's usually smaller, and in an alloy it also counts how the atoms share the space.", "Our own script averages the atoms' charges, and gives any maximum of the density on a bond between two like atoms of a non-metal or metalloid to those atoms.", "The remaining notes are on the crystal's structure and ground state.", "The gap in r²SCAN is typically 20 to 30% too narrow, by our tests."], "structure": {"cell": {"a": 8.396, "b": 5.614, "c": 7.21, "beta": 89.86}, "sites": [["Ca", "2a", 0, 0, 0], ["Zr", "2c", 0, 0, 0.5], ["As", "4i", 0.3593, 0, 0.2604], ["O", "4i", 0.2388, 0, 0.4473], ["O", "4i", 0.2716, 0, 0.0571], ["O", "8j", 0.0247, 0.2507, 0.7185]], "relaxed_in": "r²SCAN", "starting_structure": "a calculated one from the Alexandria database"}, "values": {"mean_charges_e": {"Ca": 1.68, "Zr": 2.77, "As": 2.86, "O": -1.27}, "charges_of_unlike_sites_e": {"O1": -1.25, "O2": -1.24, "O3": -1.3}, "mean_basin_volumes_Å3": {"Ca": 12.7, "Zr": 10.1, "As": 7.8, "O": 16.3}}, "ground_state": {"method": "r²SCAN", "program": "our DFT code", "energy_above_hull_meV_per_atom": 36, "magnetic_order": "none"}, "run_times": {"this_property": ["Our DFT code, r²SCAN single point with Bader charges (12 atoms, 240 k-points): 24 s on 4 vCPUs (AMD EPYC)."]}}